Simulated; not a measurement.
{"formula": "K2Se", "space_group": "Fm-3m", "property": "an insulator's gap by self-consistent GW, with excitons in the screening", "method": {"name": "QSGW with the vertex, starting from the crystal as relaxed in r²SCAN+rVV10", "program": "VASP 6.6.1; our DFT code", "as_run": ["QSGW with the vertex, by VASP on top of our DFT code's G₀W₀, on the structure that r²SCAN+rVV10 relaxed in our DFT code, without spin–orbit coupling or phonons. Starting from HSE06, the levels and orbitals are iterated in both G and the screening, first plainly and then with the attraction between electrons and holes in the screening."], "by_quantity": ["band gap, least direct gap: QSGW with the vertex"], "in_general": "Quasiparticle self-consistent GW, with a vertex that adds the attraction between electrons and holes to its screening, and so removes most of plain QSGW's excess. A like method missed measured gaps by 0.3 eV on average over 101 crystals (Großmann and colleagues, 2025). Spin–orbit coupling and phonons, which both narrow gaps, are left out. Our DFT code calculates the first step and VASP the further cycles. Our own scripts extrapolate the first step in plane waves and k-points, add the cycles' change, corrected for their coarse mesh, and interpolate onto denser bands.", "caveats": ["The vertex's step is from 8 k-points, with 10 filled bands and 125 empty ones. The numerical error is about ±0.22 eV, its largest part from the vertex's bands and cycles."]}, "notes": ["QSGW with the vertex, by VASP on top of our DFT code's G₀W₀, on the structure that r²SCAN+rVV10 relaxed in our DFT code, without spin–orbit coupling or phonons. Starting from HSE06, the levels and orbitals are iterated in both G and the screening, first plainly and then with the attraction between electrons and holes in the screening.", "The attraction between electrons and holes makes the electrons screen more strongly, and that is what narrows the gap."], "values": {"band_gap_by_QSGW_with_the_vertex_in_eV": 4.39, "least_direct_gap_by_QSGW_with_the_vertex_in_eV": 4.47}, "structure": {"cell": {"a": 7.628}, "sites": [["K", "8c", 0.25, 0.25, 0.25], ["Se", "4a", 0, 0, 0]], "relaxed_in": "r²SCAN+rVV10", "starting_structure": "a measured one from the Crystallography Open Database"}, "notes_on_the_results": {"notes": ["Band gap by QSGW with the vertex: 4.39 eV, indirect, from X to Γ. The least direct gap is 4.47 eV, at Γ. Other k-points, in another valley or along a flat band, lie so near an edge in energy that whether the gap is direct is too close to tell.", "Between the two edge states HSE06 gives a gap of 3.06 eV, one step of GW from it gives 4.35, QSGW gives 5.13 and QSGW with the vertex gives 4.39."], "on_the_method": {"uncertainty_of_the_calculation": {"band gap": "0.22 eV"}}}, "run_times": {"this_calculation": ["Our DFT code, G₀W₀@HSE06 quasiparticle energies with their ground state, 2 runs (3 atoms, 269 bands, 100 eV screening cutoff): 48 s (3×3×3 k-mesh) and 2.0 min (4×4×4 k-mesh) on 4 vCPUs.", "Our DFT code, G₀W₀@r²SCAN quasiparticle energies with their ground state, 4 runs (3 atoms, 4 k-points): from 5 s (269 bands, 100 eV screening cutoff) to 6.8 min (2,033 bands, 400 eV screening cutoff) on 4 vCPUs, summing to 8.8 min.", "Our DFT code, r²SCAN+rVV10 single point with band energies (3 atoms, 5×5×5 k-mesh, bands at 3 k-points): 3 s on 4 vCPUs (Intel Xeon)."]}}